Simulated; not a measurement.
{"formula": "C16H7CuN9", "space_group": "P-1", "property": "band gap", "method": {"name": "HSE06, without phonons or spin–orbit coupling", "program": "dft", "known_error": "In our tests on 44 magnetic insulators of 3d metals, HSE06 missed the measured gap, mostly an edge of absorption, by 0.7 eV on average, and was usually too wide."}, "notes": ["Excitations within a partly filled d shell can absorb light far below this gap.", "Coordinates of k are in the reciprocal axes of the conventional cell.", "The remaining notes are on the crystal's structure and ground state.", "r²SCAN+rVV10 can choose the wrong magnetic order, or give one to a crystal that really has none."], "caution": "The crystal's structure or ground state is in some doubt; see the notes after the results.", "structure": {"cell": {"a": 7.355, "b": 10.702, "c": 11.292, "alpha": 116.51, "beta": 87.98, "gamma": 108.43}, "sites": [["Cu", "2i", 0.0677, 0.1561, 0.2631], ["C", "2i", 0.1245, 0.1843, 0.8789], ["C", "2i", 0.1186, 0.4079, 0.881], ["C", "2i", 0.1572, 0.4842, 0.3725], ["C", "2i", 0.183, 0.3376, 0.9418], ["C", "2i", 0.2147, 0.0408, 0.4394], ["C", "2i", 0.239, 0.6318, 0.4661], ["C", "2i", 0.229, 0.815, 0.903], ["C", "2i", 0.2523, 0.4065, 0.5145], ["C", "2i", 0.2547, 0.2751, 0.52], ["C", "2i", 0.3156, 0.4218, 0.0576], ["C", "2i", 0.3303, 0.6655, 0.5873], ["C", "2i", 0.3139, 0.1118, 0.5652], ["C", "2i", 0.3357, 0.5514, 0.6133], ["C", "2i", 0.39, 0.8188, 0.967], ["C", "2i", 0.3852, 0.8136, 0.0892], ["C", "2i", 0.4403, 0.1662, 0.0924], ["N", "2i", 0.0775, 0.0558, 0.8206], ["N", "2i", 0.0663, 0.464, 0.8281], ["N", "2i", 0.1001, 0.811, 0.8435], ["N", "2i", 0.1649, 0.3745, 0.3961], ["N", "2i", 0.1791, 0.1439, 0.4129], ["N", "2i", 0.3021, 0.1536, 0.1452], ["N", "2i", 0.3362, 0.2588, 0.6145], ["N", "2i", 0.384, 0.8109, 0.1909], ["N", "2i", 0.4274, 0.4927, 0.1527], ["H", "2i", 0.0838, 0.454, 0.2775], ["H", "2i", 0.1711, 0.9253, 0.3676], ["H", "2i", 0.2316, 0.717, 0.4412], ["H", "2i", 0.3709, 0.0728, 0.6235], ["H", "2i", 0.3985, 0.7801, 0.6608], ["H", "2i", 0.4048, 0.5721, 0.7064], ["H", "2i", 0.4146, 0.344, 0.7038]], "relaxed_in": "r²SCAN+rVV10", "starting_structure": "a measured one from the Crystallography Open Database"}, "values": {"band_gap_eV": 2.65, "gap_type": "direct", "valence_top_at": "zone-boundary point k = (0, 0.5, −0.5)", "conduction_bottom_at": "zone-boundary point k = (0, 0.5, −0.5)", "least_direct_gap_eV": 2.65, "sizes_of_the_largest_moments_within_atomic_spheres_μB": {"Cu": 0.75}}, "ground_state": {"method": "r²SCAN+rVV10", "program": "dft", "energy_above_hull_meV_per_atom": 340, "band_gap_eV": 1.01, "magnetic_order": "ferromagnetic", "kind_of_order_is_decided_in_this_method": false}, "notes_on_the_results": {"notes": ["Both edges belong to the minority spin.", "The conduction bands are as low at the zone-boundary point k = (0.5, −0.5, 0), to within 0.01 eV.", "The remaining notes are on the crystal's structure and ground state.", "Its volume ends 7% smaller than in the measured structure from which it began. The calculation leaves out thermal and zero-point expansion.", "The magnetic order is undecided, since the lowest states are too close to rank with confidence."]}, "run_times": {"this_property": ["HSE06 single point with band energies (66 atoms, 12 k-points, bands at 7 k-points, spin-polarised): 82 s on 32 vCPUs (AMD EPYC)."]}}